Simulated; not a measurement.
{"material": "amorphous Hf₅₆Ta₄₄ oxide", "family": "amorphous high-κ oxides", "design": {"base": "Ta", "second": "Hf", "second_percent": 56, "third": null, "third_percent": 0, "fourth": null, "fourth_percent": 0, "nitrogen": 0}, "nominal_atomic_percent": {"Hf": 17.39, "O": 68.94, "Ta": 13.66}, "method": "One cell of this glass, which learned potentials quenched from the melt and DFT then relaxed. One cell's values scatter about the glass's. Springs kept the hot anions from pairing. So fast a quench leaves more disorder than a real glass has, and the composition may really crystallise or unmix. VASP then calculated the cells in r²SCAN+rVV10 at one k-point, without spin. A cell counts as relaxed if no force is over 0.15 eV/Å. A learned potential proposes how the ions follow a strain or a field, and directions in which it slides are pinned. That can leave one cell's modulus a fifth too high. The moduli are Voigt's averages, an upper bound. Neighbours are counted within 1.32 times the cation's usual distance to its three nearest anions, and their means are over the cations. The mean bond length averages each kind of bond's median. The formation energy is from the elements' crystals and molecules, whose runs had their own cutoff and k-meshes, with no correction. The electrons' responses are plain r²SCAN's. The spectrum is of independent electrons on a finer mesh, with the empty bands raised by HSE06's shift. Tauc's line is fitted where α is 30,000 to 200,000 per cm, and no gap is given where it ends well below the cells' lowest transitions. The index is at 633 nm, from ε∞ in a finite field, with that spectrum's dispersion.", "check_against_measurements": {"summary": "Against measurements on dense films and bulk glasses of oxides and oxynitrides, this method's mean error, and its root-mean-square error in a change, were: density 1% low and 5% (45 cases); Young's modulus 18% low and 21% (29 cases); index 1% high and 3% (34 cases); dielectric constant κ 3% low and 37% (76 cases); Tauc gap 13% low and 23% (31 cases, and 1 with no value). Over amorphous materials of all sorts, they were 1% high and 2% for 50 bond lengths, and 1% high and 13% for 53 coordination numbers. No formation energy or thermal conductivity was compared.", "properties": {"density": {"bar": "met", "least_change_taken_as_resolved": "12%"}, "Young's modulus": {"bar": "missed, with an error in a change of 21% (23% among films), against a bar of 11% and 64% for predicting no change", "least_change_taken_as_resolved": "26%"}, "refractive index": {"bar": "missed, with an error in a change of 4.1% among films, against a bar of 3.5% and 19% for predicting no change", "least_change_taken_as_resolved": "7%"}, "dielectric constant κ": {"bar": "missed, with an error in a change of 37% (45% among films), against a bar of 15% and 90% for predicting no change", "least_change_taken_as_resolved": "57%"}, "Tauc gap": {"bar": "missed, with an error in a change of 23%, against a bar of 9% and 39% for predicting no change", "least_change_taken_as_resolved": "26%"}, "mean bond length": {"bar": "missed, with an error in a change of 2.7% among films, against a bar of 2% and 22% for predicting no change", "least_change_taken_as_resolved": "4%"}, "mean coordination number": {"bar": "missed, with an error in a change of 13% (15% among films), against a bar of 10% and 69% for predicting no change", "least_change_taken_as_resolved": "17%"}}}, "atoms_in_the_cell": {"Hf": 18, "O": 71, "Ta": 14}, "density_g_per_cm3": 8.062, "youngs_modulus_gpa": 101.36, "mean_coordination": 5.844, "mean_bond_length_angstrom": 2.032, "formation_energy_ev_per_atom": -3.38, "static_dielectric_constant": 16.165, "refractive_index": 2.031, "tauc_gap_ev": 5.082, "bulk_modulus_gpa": 80.308, "shear_modulus_gpa": 39.298, "electronic_dielectric_constant": 3.987, "hse06_gap_between_levels_at_gamma_ev": 5.153, "failures": [], "structure_from_the_learned_potential": {"cubic_cell_side_angstrom": 11.267, "positions_angstrom": {"Hf": [[10.101, 1.935, 2.462], [6.519, 0.351, 3.173], [5.716, 6.814, 9.886], [3.902, 9.278, 3.233], [3.111, 5.328, 4.677], [2.11, 10.403, 7.972], [1.055, 10.938, 1.174], [6.91, 8.226, 2.177], [3.265, 6.861, 7.678], [4.157, 9.53, 11.131], [4.992, 3.295, 2.039], [2.954, 2.068, 6.778], [5.914, 7.211, 5.711], [1.46, 2.505, 9.7], [10.111, 10.802, 7.844], [5.554, 11.177, 6.353], [7.047, 9.257, 8.281], [4.975, 3.744, 9.492]], "O": [[10.195, 5.454, 6.02], [6.421, 4.996, 9.812], [4.896, 2.904, 11.24], [3.646, 0.065, 7.06], [5.516, 7.887, 3.673], [7.65, 0.299, 11.036], [6.5, 11.105, 8.07], [0.445, 9.112, 2.315], [10.194, 0.56, 9.593], [8.85, 9.698, 9.299], [3.725, 3.906, 5.975], [2.169, 1.209, 5.098], [10.004, 10.966, 4.693], [5.723, 2.283, 3.755], [7.939, 7.436, 5.258], [1.829, 6.877, 9.344], [7.305, 0.21, 5.24], [8.293, 1.293, 3.257], [2.936, 10.106, 1.545], [3.911, 5.61, 9.451], [5.659, 9.012, 9.765], [2.073, 4.058, 10.884], [1.572, 1.154, 8.187], [10.976, 6.441, 3.314], [7.699, 9.771, 3.285], [2.261, 9.872, 4.316], [1.805, 5.764, 6.647], [1.135, 3.173, 6.259], [3.122, 2.587, 2.133], [7.685, 7.353, 9.169], [8.314, 6.889, 2.721], [6.509, 4.632, 1.708], [8.74, 9.629, 6.831], [6.109, 9.149, 6.411], [7.529, 2.97, 5.622], [8.683, 9.005, 0.608], [5.112, 1.99, 6.408], [11.223, 9.802, 11.119], [4.147, 7.434, 11.163], [0.63, 0.63, 2.909], [4.62, 0.117, 10.492], [3.685, 5.079, 1.199], [4.956, 10.727, 4.224], [0.239, 3.036, 1.559], [10.13, 0.37, 1.169], [9.048, 5.814, 0.345], [1.159, 5.744, 1.129], [6.247, 2.23, 9.229], [9.467, 1.19, 6.941], [3.217, 2.972, 8.653], [1.74, 4.642, 3.467], [10.158, 8.32, 4.665], [2.841, 8.676, 7.388], [10.479, 7.401, 10.11], [6.817, 7.248, 0.387], [8.911, 3.228, 1.461], [4.714, 4.557, 3.769], [5.403, 9.606, 1.649], [6.204, 5.22, 5.878], [2.48, 9.707, 9.913], [1.756, 7.834, 0.446], [0.217, 3.931, 8.72], [1.465, 1.131, 11.138], [5.325, 7.089, 7.82], [10.289, 2.388, 4.426], [2.69, 7.416, 3.221], [0.3, 9.407, 8.508], [3.896, 6.891, 5.661], [8.794, 4.738, 3.741], [0.54, 10.709, 6.513], [5.956, 1.385, 1.506]], "Ta": [[9.429, 6.386, 4.47], [9.371, 10.773, 10.92], [2.717, 6.049, 11.133], [1.003, 11.156, 4.67], [0.801, 8.393, 10.032], [1.835, 3.882, 1.718], [8.819, 9.529, 4.919], [8.292, 4.913, 1.867], [8.784, 1.639, 5.259], [5.668, 3.506, 5.293], [8.686, 7.448, 10.766], [6.013, 1.235, 10.79], [0.363, 4.593, 6.991], [1.031, 7.392, 2.34]]}}, "structure_relaxed_by_dft": {"cubic_cell_side_angstrom": 11.233, "positions_angstrom": {"Hf": [[10.075, 1.921, 2.468], [6.49, 0.357, 3.149], [5.703, 6.789, 9.847], [3.898, 9.251, 3.237], [3.049, 5.33, 4.668], [2.109, 10.384, 7.963], [1.057, 10.886, 1.186], [6.901, 8.214, 2.136], [3.251, 6.823, 7.652], [4.169, 9.515, 11.1], [4.962, 3.286, 2.016], [2.94, 2.083, 6.76], [5.884, 7.207, 5.674], [1.448, 2.482, 9.677], [10.079, 10.783, 7.832], [5.534, 11.161, 6.34], [7.028, 9.217, 8.246], [5.017, 3.723, 9.386]], "O": [[10.137, 5.454, 6.001], [6.439, 4.983, 9.784], [4.907, 2.928, 11.161], [3.639, 0.075, 7.055], [5.503, 7.877, 3.653], [7.625, 0.29, 11.05], [6.472, 11.066, 8.064], [0.458, 9.084, 2.347], [10.171, 0.558, 9.59], [8.816, 9.66, 9.293], [3.727, 3.94, 6.006], [2.173, 1.191, 5.089], [9.967, 10.953, 4.679], [5.703, 2.279, 3.739], [7.909, 7.462, 5.25], [1.831, 6.831, 9.322], [7.29, 0.204, 5.223], [8.269, 1.289, 3.244], [2.941, 10.055, 1.551], [3.924, 5.586, 9.404], [5.663, 8.981, 9.761], [2.064, 4.048, 10.842], [1.542, 1.159, 8.141], [10.92, 6.406, 3.296], [7.672, 9.756, 3.263], [2.279, 9.816, 4.339], [1.782, 5.757, 6.615], [1.15, 3.188, 6.213], [3.101, 2.55, 2.099], [7.664, 7.32, 9.111], [8.274, 6.87, 2.721], [6.474, 4.628, 1.716], [8.714, 9.615, 6.827], [6.09, 9.139, 6.372], [7.49, 2.959, 5.609], [8.644, 8.965, 0.625], [5.087, 1.995, 6.394], [11.185, 9.751, 11.101], [4.133, 7.413, 11.134], [0.643, 0.637, 2.911], [4.589, 0.132, 10.442], [3.677, 5.053, 1.208], [4.941, 10.703, 4.217], [0.225, 2.999, 1.496], [10.119, 0.341, 1.197], [9.055, 5.803, 0.348], [1.144, 5.724, 1.109], [6.282, 2.212, 9.17], [9.445, 1.214, 6.94], [3.213, 2.937, 8.651], [1.702, 4.624, 3.434], [10.127, 8.31, 4.644], [2.827, 8.645, 7.391], [10.453, 7.368, 10.037], [6.807, 7.207, 0.372], [8.879, 3.206, 1.45], [4.645, 4.532, 3.759], [5.412, 9.606, 1.639], [6.205, 5.228, 5.837], [2.477, 9.667, 9.896], [1.748, 7.81, 0.457], [0.214, 3.894, 8.692], [1.483, 1.085, 11.093], [5.319, 7.097, 7.786], [10.263, 2.415, 4.422], [2.68, 7.351, 3.25], [0.292, 9.405, 8.502], [3.88, 6.877, 5.637], [8.757, 4.714, 3.732], [0.536, 10.67, 6.498], [5.918, 1.397, 1.493]], "Ta": [[9.383, 6.378, 4.458], [9.341, 10.727, 10.913], [2.713, 6.022, 11.093], [1.001, 11.103, 4.661], [0.81, 8.367, 10.007], [1.817, 3.853, 1.693], [8.765, 9.507, 4.906], [8.266, 4.894, 1.858], [8.759, 1.64, 5.252], [5.631, 3.513, 5.267], [8.667, 7.421, 10.712], [6.001, 1.238, 10.742], [0.334, 4.579, 6.974], [1.031, 7.35, 2.346]]}}, "run_times": ["melt and quench on the learned potential PET-MAD-S 1.6, 5 runs (100 to 103 atoms): 4,018 to 9,391 s each on 4 vCPUs (AMD EPYC, Intel Xeon).", "r²SCAN+rVV10 relaxation in VASP, 6 runs (100 to 103 atoms): 457 to 1,169 s each on 16 vCPUs (AMD EPYC, Intel Xeon).", "r²SCAN response to a field in VASP, 4 runs (100 to 103 atoms): 1,291 to 4,240 s each on 16 vCPUs (AMD EPYC, Intel Xeon).", "r²SCAN+rVV10 force constants in VASP, 4 runs (100 to 103 atoms): 570 to 1,103 s each on 16 vCPUs (AMD EPYC, Intel Xeon).", "r²SCAN+rVV10 elastic constants in VASP, 6 runs (100 to 103 atoms): 937 to 2,119 s each on 16 vCPUs (AMD EPYC, Intel Xeon).", "HSE06 levels in VASP, 4 runs (100 to 103 atoms): 231 to 431 s each on 16 vCPUs (AMD EPYC, Intel Xeon).", "r²SCAN optical spectrum in VASP, 4 runs (100 to 103 atoms): 544 to 1,282 s each on 16 vCPUs (AMD EPYC, Intel Xeon).", "melt and quench on the learned potential PET-MAD-S 1.6 (with VASP's single points, to correct its pressure) (103 atoms): 4,608 s on 4 vCPUs (Intel Xeon)."]}